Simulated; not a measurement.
{"series": "F on the dangling bonds in a stack of HfO₂ on GaAs(110)", "what_changes": "the site", "about": "These values are gathered from the members' own records, and the series may have further members that aren't given here. A pair of members is compared in the methods that have both. The methods disagree on it if two put it in opposite orders, each by more than any stated margin, and it's otherwise too close to tell if one is within that margin. Signs are counted likewise. A percentage is null where the mean size is within the margin. Agreement between methods doesn't show that they're right.", "quantities": [{"quantity": "the binding energy against the free atoms or radicals, in eV, with the Fermi level at mid-gap in GaAs", "methods_and_checks": ["Plane-wave PAW DFT, with waves that fade out about a cutoff of 510 eV and end at 561, the one k-point (¼, ¼, ¼) and 0.01 eV of Gaussian smearing. The meta-GGA r²SCAN and the screened hybrid HSE06 each relaxed all the atoms, at a fixed lattice. The learned potential PET-MAD proposed the forms. Each defect is in its lowest held charge, and a group such as OH is whole unless a note says otherwise. A layer's band edges are calculated apart, in the same functional on a k-mesh, and lined up by the potential at its inner atoms. They are the bulk material's, and lack a thin layer's confinement, though a monolayer's are those of the lone sheet. A crystal's have r²SCAN's shift from spin–orbit coupling, which nothing else has, and a glass's lie in the tails of its bands. Against 10 measured activation energies of H₂'s reaction with dangling bonds and of the H's loss, with zero-point terms, HSE06 was 0.35 eV off on average (16% of their size). That missed our marks, but beat predicting no change between like cases. The others' mean misses were: HISS 0.36 eV (17%), r²SCAN 0.39 eV (18%). At the Si and Ge of a channel, its barriers counted from H₂ in the gas were on average 0.33 eV too low (21%), and its energies to free an H atom 0.48 eV too high (18%). Some of the measured barriers count from H₂ dissolved in the oxide, which could move that first error by 0.1 eV (6%) either way. Those are all in Si, SiGe, SiC or SiO₂, and no other material's, passivant's or step's energy was checked. r²SCAN's anharmonic X–H stretches were on average 2.6% from 12 measured ones, some of them on free surfaces. That failed our check, as it did no better between like cases than predicting no change. Against 10 measured levels of dangling bonds at Si and SiC under SiO₂, HSE06 was 0.58 eV off on average (28% of the gap). That failed our check, as it did no better between like cases than predicting no change. On Si its +1/0 levels were on average 0.31 eV too low (28%), and its 0/−1 levels 0.13 eV too high (12%). On SiC those of a C adatom over a second-layer C, which may not be the measured centre, were 2.01 eV too high (62%). Against 46 measured levels of main-group defects in bulk crystals, placed in the middle of such stacks' channels, HSE06 gave a value for 43, and was 0.13 eV off on average (7% of the gap). That missed our marks, but beat predicting no change between like cases. Against 24 measured levels of transition metals placed likewise, HSE06 was 0.18 eV off on average (13% of the gap). That passed our check. Against 9 measured levels in insulators, which are less surely assigned, HSE06 gave a value for 7, and was 0.54 eV off on average (8% of the insulator's calculated gap), mostly too low. That missed our marks, but beat predicting no change between like cases. Against 36 measured valence offsets at insulators, HSE06 was 0.73 eV off on average (36% of their size), mostly too low. That missed our marks, but beat predicting no change between like cases. HSE06's isotropic hyperfine couplings were a median of 22% from 9 measured ones. That missed our marks, but beat predicting no change between like cases. For HfO₂ on GaAs(110), the HSE06 barrier for holes from GaAs into amorphous HfO₂, as a mean over its interfaces, is 0.92 eV (38%) over the median of 3 laboratories' measurements, which span 0.8 eV. For HfO₂ on GaAs(110), the HSE06 barrier for electrons from the valence edge of GaAs into amorphous HfO₂, as a mean over its interfaces, is 1.04 eV (32%) under one laboratory's measurement. On HfO₂ on GaAs(110): Its faces' As was allowed to bond to the film's metal but not to O, which sets a large dipole. One As atom there is threefold. In HSE06 the film's bands, and probably its defects' levels with them, lie 1.1 eV lower against the channel than on a cation-terminated (001) face, and the barrier for electrons is 1.0 eV in place of 2.1."], "members": [{"member": "a dangling bond on As, backed by three Ga, at H101, 0.9 Å into the GaAs from interface 1, the upper (110) face of GaAs under HfO₂", "note": "At mid-gap HSE06 has the charge −1 when bare, and −2 with the passivant. The stack was built round an H atom at this site, so a larger passivant may have less room than one that was there as the insulator grew. In HSE06 the passivant isn't only a cap, as it also bonds to other atoms: in charge 0, Hf131. Such a charge's energies aren't those of one bond. In HSE06's charge −1 the passivant has left the defect's own atoms, and bonds to Ga85 and Hf131. In HSE06's charge −2 the passivant has left the defect's own atoms, and bonds to Hf172 and Hf182. With the passivant: In HSE06's charge −1 and −2 every held start rebonded, so that the defect left the site at which it was made, or spread into the glass. A level to a charge that stayed includes that rearrangement, which needn't be undone when the carrier returns.", "HSE06": 4.69, "HISS": 4.81, "r²SCAN": 5.09}, {"member": "a dangling bond on As, backed by three Ga, at H110, 1.1 Å into the GaAs from interface 2, the lower (110) face of GaAs under HfO₂", "note": "At mid-gap HSE06 has the charge −1 when bare, and −2 with the passivant. The stack was built round an H atom at this site, so a larger passivant may have less room than one that was there as the insulator grew. In HSE06 the passivant isn't only a cap, as it also bonds to other atoms: in charge 0, Ga21. Such a charge's energies aren't those of one bond. In HSE06's charge −1 the passivant has left the defect's own atoms, and bonds to Hf140 and Hf198. In HSE06's charge −2 the passivant has left the defect's own atoms, and bonds to Hf140 and Hf198. With the passivant: In HSE06's charge −1 and −2 every held start rebonded, so that the defect left the site at which it was made, or spread into the glass. A level to a charge that stayed includes that rearrangement, which needn't be undone when the carrier returns. With the passivant: In r²SCAN charge 0 lies 1.51 eV lower, by its relaxation alone, once the defect has moved to a site nearby, which isn't counted here.", "HSE06": 4.98, "HISS": 5.16, "r²SCAN": 5.34}, {"member": "a dangling bond on Ga, backed by three As, at H103, 0.9 Å into the GaAs from interface 1, the upper (110) face of GaAs under HfO₂", "note": "At mid-gap HSE06 has the charge +1 when bare, and 0 with the passivant. The stack was built round an H atom at this site, so a larger passivant may have less room than one that was there as the insulator grew. In HSE06 the passivant isn't only a cap, as it also bonds to other atoms: in charge 0, Hf172. Such a charge's energies aren't those of one bond.", "HSE06": 5.47, "HISS": 5.6, "r²SCAN": 5.77}, {"member": "a dangling bond on Ga, backed by three As, at H104, 0.9 Å into the GaAs from interface 2, the lower (110) face of GaAs under HfO₂", "note": "At mid-gap HSE06 has the charge +1 when bare, and 0 with the passivant. The stack was built round an H atom at this site, so a larger passivant may have less room than one that was there as the insulator grew. In HSE06 the passivant isn't only a cap, as it also bonds to other atoms: in charge 0, Hf184. Such a charge's energies aren't those of one bond.", "HSE06": 4.86, "HISS": 5.01, "r²SCAN": 5.19}], "agreement": {"margin": 0.05, "all methods": {"on_each_member's_sign": {"agree": 4, "disagree": 0}, "on_each_pair's_order": {"agree": 6, "disagree": 0}}, "HISS against HSE06": {"on_each_member's_sign": {"agree": 4, "disagree": 0}, "on_each_pair's_order": {"agree": 6, "disagree": 0}, "mean_difference": 0.145, "mean_absolute_difference_as_percent_of_the_mean_size": 2.9, "mean_absolute_difference_in_changes_between_members_as_percent_of_their_mean_size": 8.1}, "r²SCAN against HSE06": {"on_each_member's_sign": {"agree": 4, "disagree": 0}, "on_each_pair's_order": {"agree": 6, "disagree": 0}, "mean_difference": 0.347, "mean_absolute_difference_as_percent_of_the_mean_size": 6.9, "mean_absolute_difference_in_changes_between_members_as_percent_of_their_mean_size": 13.4}}}, {"quantity": "the energy that passivation takes up, in eV, with atoms exchanged with their elements and the Fermi level at mid-gap in GaAs", "methods_and_checks": ["Plane-wave PAW DFT, with waves that fade out about a cutoff of 510 eV and end at 561, the one k-point (¼, ¼, ¼) and 0.01 eV of Gaussian smearing. The meta-GGA r²SCAN and the screened hybrid HSE06 each relaxed all the atoms, at a fixed lattice. The learned potential PET-MAD proposed the forms. Each defect is in its lowest held charge, and a group such as OH is whole unless a note says otherwise. A layer's band edges are calculated apart, in the same functional on a k-mesh, and lined up by the potential at its inner atoms. They are the bulk material's, and lack a thin layer's confinement, though a monolayer's are those of the lone sheet. A crystal's have r²SCAN's shift from spin–orbit coupling, which nothing else has, and a glass's lie in the tails of its bands. Against 10 measured activation energies of H₂'s reaction with dangling bonds and of the H's loss, with zero-point terms, HSE06 was 0.35 eV off on average (16% of their size). That missed our marks, but beat predicting no change between like cases. The others' mean misses were: HISS 0.36 eV (17%), r²SCAN 0.39 eV (18%). At the Si and Ge of a channel, its barriers counted from H₂ in the gas were on average 0.33 eV too low (21%), and its energies to free an H atom 0.48 eV too high (18%). Some of the measured barriers count from H₂ dissolved in the oxide, which could move that first error by 0.1 eV (6%) either way. Those are all in Si, SiGe, SiC or SiO₂, and no other material's, passivant's or step's energy was checked. r²SCAN's anharmonic X–H stretches were on average 2.6% from 12 measured ones, some of them on free surfaces. That failed our check, as it did no better between like cases than predicting no change. Against 10 measured levels of dangling bonds at Si and SiC under SiO₂, HSE06 was 0.58 eV off on average (28% of the gap). That failed our check, as it did no better between like cases than predicting no change. On Si its +1/0 levels were on average 0.31 eV too low (28%), and its 0/−1 levels 0.13 eV too high (12%). On SiC those of a C adatom over a second-layer C, which may not be the measured centre, were 2.01 eV too high (62%). Against 46 measured levels of main-group defects in bulk crystals, placed in the middle of such stacks' channels, HSE06 gave a value for 43, and was 0.13 eV off on average (7% of the gap). That missed our marks, but beat predicting no change between like cases. Against 24 measured levels of transition metals placed likewise, HSE06 was 0.18 eV off on average (13% of the gap). That passed our check. Against 9 measured levels in insulators, which are less surely assigned, HSE06 gave a value for 7, and was 0.54 eV off on average (8% of the insulator's calculated gap), mostly too low. That missed our marks, but beat predicting no change between like cases. Against 36 measured valence offsets at insulators, HSE06 was 0.73 eV off on average (36% of their size), mostly too low. That missed our marks, but beat predicting no change between like cases. HSE06's isotropic hyperfine couplings were a median of 22% from 9 measured ones. That missed our marks, but beat predicting no change between like cases. For HfO₂ on GaAs(110), the HSE06 barrier for holes from GaAs into amorphous HfO₂, as a mean over its interfaces, is 0.92 eV (38%) over the median of 3 laboratories' measurements, which span 0.8 eV. For HfO₂ on GaAs(110), the HSE06 barrier for electrons from the valence edge of GaAs into amorphous HfO₂, as a mean over its interfaces, is 1.04 eV (32%) under one laboratory's measurement. On HfO₂ on GaAs(110): Its faces' As was allowed to bond to the film's metal but not to O, which sets a large dipole. One As atom there is threefold. In HSE06 the film's bands, and probably its defects' levels with them, lie 1.1 eV lower against the channel than on a cation-terminated (001) face, and the barrier for electrons is 1.0 eV in place of 2.1."], "members": [{"member": "a dangling bond on As, backed by three Ga, at H101, 0.9 Å into the GaAs from interface 1, the upper (110) face of GaAs under HfO₂", "note": "At mid-gap HSE06 has the charge −1 when bare, and −2 with the passivant. The stack was built round an H atom at this site, so a larger passivant may have less room than one that was there as the insulator grew. In HSE06 the passivant isn't only a cap, as it also bonds to other atoms: in charge 0, Hf131. Such a charge's energies aren't those of one bond. In HSE06's charge −1 the passivant has left the defect's own atoms, and bonds to Ga85 and Hf131. In HSE06's charge −2 the passivant has left the defect's own atoms, and bonds to Hf172 and Hf182. With the passivant: In HSE06's charge −1 and −2 every held start rebonded, so that the defect left the site at which it was made, or spread into the glass. A level to a charge that stayed includes that rearrangement, which needn't be undone when the carrier returns.", "HSE06": -3.92, "HISS": -4.16, "r²SCAN": -4.23}, {"member": "a dangling bond on As, backed by three Ga, at H110, 1.1 Å into the GaAs from interface 2, the lower (110) face of GaAs under HfO₂", "note": "At mid-gap HSE06 has the charge −1 when bare, and −2 with the passivant. The stack was built round an H atom at this site, so a larger passivant may have less room than one that was there as the insulator grew. In HSE06 the passivant isn't only a cap, as it also bonds to other atoms: in charge 0, Ga21. Such a charge's energies aren't those of one bond. In HSE06's charge −1 the passivant has left the defect's own atoms, and bonds to Hf140 and Hf198. In HSE06's charge −2 the passivant has left the defect's own atoms, and bonds to Hf140 and Hf198. With the passivant: In HSE06's charge −1 and −2 every held start rebonded, so that the defect left the site at which it was made, or spread into the glass. A level to a charge that stayed includes that rearrangement, which needn't be undone when the carrier returns. With the passivant: In r²SCAN charge 0 lies 1.51 eV lower, by its relaxation alone, once the defect has moved to a site nearby, which isn't counted here.", "HSE06": -4.2, "HISS": -4.51, "r²SCAN": -4.48}, {"member": "a dangling bond on Ga, backed by three As, at H103, 0.9 Å into the GaAs from interface 1, the upper (110) face of GaAs under HfO₂", "note": "At mid-gap HSE06 has the charge +1 when bare, and 0 with the passivant. The stack was built round an H atom at this site, so a larger passivant may have less room than one that was there as the insulator grew. In HSE06 the passivant isn't only a cap, as it also bonds to other atoms: in charge 0, Hf172. Such a charge's energies aren't those of one bond.", "HSE06": -4.69, "HISS": -4.95, "r²SCAN": -4.92}, {"member": "a dangling bond on Ga, backed by three As, at H104, 0.9 Å into the GaAs from interface 2, the lower (110) face of GaAs under HfO₂", "note": "At mid-gap HSE06 has the charge +1 when bare, and 0 with the passivant. The stack was built round an H atom at this site, so a larger passivant may have less room than one that was there as the insulator grew. In HSE06 the passivant isn't only a cap, as it also bonds to other atoms: in charge 0, Hf184. Such a charge's energies aren't those of one bond.", "HSE06": -4.08, "HISS": -4.36, "r²SCAN": -4.33}], "agreement": {"margin": 0.05, "all methods": {"on_each_member's_sign": {"agree": 4, "disagree": 0}, "on_each_pair's_order": {"agree": 6, "disagree": 0}}, "HISS against HSE06": {"on_each_member's_sign": {"agree": 4, "disagree": 0}, "on_each_pair's_order": {"agree": 6, "disagree": 0}, "mean_difference": -0.272, "mean_absolute_difference_as_percent_of_the_mean_size": 6.5, "mean_absolute_difference_in_changes_between_members_as_percent_of_their_mean_size": 9.5}, "r²SCAN against HSE06": {"on_each_member's_sign": {"agree": 4, "disagree": 0}, "on_each_pair's_order": {"agree": 6, "disagree": 0}, "mean_difference": -0.268, "mean_absolute_difference_as_percent_of_the_mean_size": 6.3, "mean_absolute_difference_in_changes_between_members_as_percent_of_their_mean_size": 11.1}}}, {"quantity": "the level 0/−1 with the passivant, in eV over the valence edge of GaAs", "methods_and_checks": ["Plane-wave PAW DFT, with waves that fade out about a cutoff of 510 eV and end at 561, the one k-point (¼, ¼, ¼) and 0.01 eV of Gaussian smearing. The meta-GGA r²SCAN and the screened hybrid HSE06 each relaxed all the atoms, at a fixed lattice. The learned potential PET-MAD proposed the forms. Each defect is in its lowest held charge, and a group such as OH is whole unless a note says otherwise. A layer's band edges are calculated apart, in the same functional on a k-mesh, and lined up by the potential at its inner atoms. They are the bulk material's, and lack a thin layer's confinement, though a monolayer's are those of the lone sheet. A crystal's have r²SCAN's shift from spin–orbit coupling, which nothing else has, and a glass's lie in the tails of its bands. Against 10 measured activation energies of H₂'s reaction with dangling bonds and of the H's loss, with zero-point terms, HSE06 was 0.35 eV off on average (16% of their size). That missed our marks, but beat predicting no change between like cases. The others' mean misses were: HISS 0.36 eV (17%), r²SCAN 0.39 eV (18%). At the Si and Ge of a channel, its barriers counted from H₂ in the gas were on average 0.33 eV too low (21%), and its energies to free an H atom 0.48 eV too high (18%). Some of the measured barriers count from H₂ dissolved in the oxide, which could move that first error by 0.1 eV (6%) either way. Those are all in Si, SiGe, SiC or SiO₂, and no other material's, passivant's or step's energy was checked. r²SCAN's anharmonic X–H stretches were on average 2.6% from 12 measured ones, some of them on free surfaces. That failed our check, as it did no better between like cases than predicting no change. Against 10 measured levels of dangling bonds at Si and SiC under SiO₂, HSE06 was 0.58 eV off on average (28% of the gap). That failed our check, as it did no better between like cases than predicting no change. On Si its +1/0 levels were on average 0.31 eV too low (28%), and its 0/−1 levels 0.13 eV too high (12%). On SiC those of a C adatom over a second-layer C, which may not be the measured centre, were 2.01 eV too high (62%). Against 46 measured levels of main-group defects in bulk crystals, placed in the middle of such stacks' channels, HSE06 gave a value for 43, and was 0.13 eV off on average (7% of the gap). That missed our marks, but beat predicting no change between like cases. Against 24 measured levels of transition metals placed likewise, HSE06 was 0.18 eV off on average (13% of the gap). That passed our check. Against 9 measured levels in insulators, which are less surely assigned, HSE06 gave a value for 7, and was 0.54 eV off on average (8% of the insulator's calculated gap), mostly too low. That missed our marks, but beat predicting no change between like cases. Against 36 measured valence offsets at insulators, HSE06 was 0.73 eV off on average (36% of their size), mostly too low. That missed our marks, but beat predicting no change between like cases. HSE06's isotropic hyperfine couplings were a median of 22% from 9 measured ones. That missed our marks, but beat predicting no change between like cases. For HfO₂ on GaAs(110), the HSE06 barrier for holes from GaAs into amorphous HfO₂, as a mean over its interfaces, is 0.92 eV (38%) over the median of 3 laboratories' measurements, which span 0.8 eV. For HfO₂ on GaAs(110), the HSE06 barrier for electrons from the valence edge of GaAs into amorphous HfO₂, as a mean over its interfaces, is 1.04 eV (32%) under one laboratory's measurement. On HfO₂ on GaAs(110): Its faces' As was allowed to bond to the film's metal but not to O, which sets a large dipole. One As atom there is threefold. In HSE06 the film's bands, and probably its defects' levels with them, lie 1.1 eV lower against the channel than on a cation-terminated (001) face, and the barrier for electrons is 1.0 eV in place of 2.1."], "members": [{"member": "a dangling bond on As, backed by three Ga, at H101, 0.9 Å into the GaAs from interface 1, the upper (110) face of GaAs under HfO₂", "note": "The stack was built round an H atom at this site, so a larger passivant may have less room than one that was there as the insulator grew. In HSE06 the passivant isn't only a cap, as it also bonds to other atoms: in charge 0, Hf131. Such a charge's energies aren't those of one bond. In HSE06's charge −1 the passivant has left the defect's own atoms, and bonds to Ga85 and Hf131. In HSE06's charge −2 the passivant has left the defect's own atoms, and bonds to Hf172 and Hf182. With the passivant: In HSE06's charge −1 and −2 every held start rebonded, so that the defect left the site at which it was made, or spread into the glass. A level to a charge that stayed includes that rearrangement, which needn't be undone when the carrier returns.", "HSE06": -0.4, "HISS": -0.22, "TASK": -0.73}, {"member": "a dangling bond on As, backed by three Ga, at H110, 1.1 Å into the GaAs from interface 2, the lower (110) face of GaAs under HfO₂", "note": "The stack was built round an H atom at this site, so a larger passivant may have less room than one that was there as the insulator grew. In HSE06 the passivant isn't only a cap, as it also bonds to other atoms: in charge 0, Ga21. Such a charge's energies aren't those of one bond. In HSE06's charge −1 the passivant has left the defect's own atoms, and bonds to Hf140 and Hf198. In HSE06's charge −2 the passivant has left the defect's own atoms, and bonds to Hf140 and Hf198. With the passivant: In HSE06's charge −1 and −2 every held start rebonded, so that the defect left the site at which it was made, or spread into the glass. A level to a charge that stayed includes that rearrangement, which needn't be undone when the carrier returns. With the passivant: In r²SCAN charge 0 lies 1.51 eV lower, by its relaxation alone, once the defect has moved to a site nearby, which isn't counted here.", "HSE06": -1.54, "HISS": -1.51, "TASK": -1.98, "r²SCAN": -1.87}], "agreement": {"margin": 0.05, "HISS against HSE06": {"on_each_member's_sign": {"agree": 2, "disagree": 0}, "on_each_pair's_order": {"agree": 1, "disagree": 0}, "mean_difference": 0.105, "mean_absolute_difference_as_percent_of_the_mean_size": 10.8, "mean_absolute_difference_in_changes_between_members_as_percent_of_their_mean_size": 13.2}, "TASK against HSE06": {"on_each_member's_sign": {"agree": 2, "disagree": 0}, "on_each_pair's_order": {"agree": 1, "disagree": 0}, "mean_difference": -0.385, "mean_absolute_difference_as_percent_of_the_mean_size": 39.7, "mean_absolute_difference_in_changes_between_members_as_percent_of_their_mean_size": 9.6}}}, {"quantity": "the level −1/−2 with the passivant, in eV over the valence edge of GaAs", "methods_and_checks": ["Plane-wave PAW DFT, with waves that fade out about a cutoff of 510 eV and end at 561, the one k-point (¼, ¼, ¼) and 0.01 eV of Gaussian smearing. The meta-GGA r²SCAN and the screened hybrid HSE06 each relaxed all the atoms, at a fixed lattice. The learned potential PET-MAD proposed the forms. Each defect is in its lowest held charge, and a group such as OH is whole unless a note says otherwise. A layer's band edges are calculated apart, in the same functional on a k-mesh, and lined up by the potential at its inner atoms. They are the bulk material's, and lack a thin layer's confinement, though a monolayer's are those of the lone sheet. A crystal's have r²SCAN's shift from spin–orbit coupling, which nothing else has, and a glass's lie in the tails of its bands. Against 10 measured activation energies of H₂'s reaction with dangling bonds and of the H's loss, with zero-point terms, HSE06 was 0.35 eV off on average (16% of their size). That missed our marks, but beat predicting no change between like cases. The others' mean misses were: HISS 0.36 eV (17%), r²SCAN 0.39 eV (18%). At the Si and Ge of a channel, its barriers counted from H₂ in the gas were on average 0.33 eV too low (21%), and its energies to free an H atom 0.48 eV too high (18%). Some of the measured barriers count from H₂ dissolved in the oxide, which could move that first error by 0.1 eV (6%) either way. Those are all in Si, SiGe, SiC or SiO₂, and no other material's, passivant's or step's energy was checked. r²SCAN's anharmonic X–H stretches were on average 2.6% from 12 measured ones, some of them on free surfaces. That failed our check, as it did no better between like cases than predicting no change. Against 10 measured levels of dangling bonds at Si and SiC under SiO₂, HSE06 was 0.58 eV off on average (28% of the gap). That failed our check, as it did no better between like cases than predicting no change. On Si its +1/0 levels were on average 0.31 eV too low (28%), and its 0/−1 levels 0.13 eV too high (12%). On SiC those of a C adatom over a second-layer C, which may not be the measured centre, were 2.01 eV too high (62%). Against 46 measured levels of main-group defects in bulk crystals, placed in the middle of such stacks' channels, HSE06 gave a value for 43, and was 0.13 eV off on average (7% of the gap). That missed our marks, but beat predicting no change between like cases. Against 24 measured levels of transition metals placed likewise, HSE06 was 0.18 eV off on average (13% of the gap). That passed our check. Against 9 measured levels in insulators, which are less surely assigned, HSE06 gave a value for 7, and was 0.54 eV off on average (8% of the insulator's calculated gap), mostly too low. That missed our marks, but beat predicting no change between like cases. Against 36 measured valence offsets at insulators, HSE06 was 0.73 eV off on average (36% of their size), mostly too low. That missed our marks, but beat predicting no change between like cases. HSE06's isotropic hyperfine couplings were a median of 22% from 9 measured ones. That missed our marks, but beat predicting no change between like cases. For HfO₂ on GaAs(110), the HSE06 barrier for holes from GaAs into amorphous HfO₂, as a mean over its interfaces, is 0.92 eV (38%) over the median of 3 laboratories' measurements, which span 0.8 eV. For HfO₂ on GaAs(110), the HSE06 barrier for electrons from the valence edge of GaAs into amorphous HfO₂, as a mean over its interfaces, is 1.04 eV (32%) under one laboratory's measurement. On HfO₂ on GaAs(110): Its faces' As was allowed to bond to the film's metal but not to O, which sets a large dipole. One As atom there is threefold. In HSE06 the film's bands, and probably its defects' levels with them, lie 1.1 eV lower against the channel than on a cation-terminated (001) face, and the barrier for electrons is 1.0 eV in place of 2.1."], "members": [{"member": "a dangling bond on As, backed by three Ga, at H101, 0.9 Å into the GaAs from interface 1, the upper (110) face of GaAs under HfO₂", "note": "The stack was built round an H atom at this site, so a larger passivant may have less room than one that was there as the insulator grew. In HSE06 the passivant isn't only a cap, as it also bonds to other atoms: in charge 0, Hf131. Such a charge's energies aren't those of one bond. In HSE06's charge −1 the passivant has left the defect's own atoms, and bonds to Ga85 and Hf131. In HSE06's charge −2 the passivant has left the defect's own atoms, and bonds to Hf172 and Hf182. With the passivant: In HSE06's charge −1 and −2 every held start rebonded, so that the defect left the site at which it was made, or spread into the glass. A level to a charge that stayed includes that rearrangement, which needn't be undone when the carrier returns.", "HSE06": -0.21, "HISS": -0.06, "TASK": -0.37}, {"member": "a dangling bond on As, backed by three Ga, at H110, 1.1 Å into the GaAs from interface 2, the lower (110) face of GaAs under HfO₂", "note": "The stack was built round an H atom at this site, so a larger passivant may have less room than one that was there as the insulator grew. In HSE06 the passivant isn't only a cap, as it also bonds to other atoms: in charge 0, Ga21. Such a charge's energies aren't those of one bond. In HSE06's charge −1 the passivant has left the defect's own atoms, and bonds to Hf140 and Hf198. In HSE06's charge −2 the passivant has left the defect's own atoms, and bonds to Hf140 and Hf198. With the passivant: In HSE06's charge −1 and −2 every held start rebonded, so that the defect left the site at which it was made, or spread into the glass. A level to a charge that stayed includes that rearrangement, which needn't be undone when the carrier returns. With the passivant: In r²SCAN charge 0 lies 1.51 eV lower, by its relaxation alone, once the defect has moved to a site nearby, which isn't counted here.", "HSE06": 0.33, "HISS": 0.54, "TASK": 0.28, "r²SCAN": 0.13}], "agreement": {"margin": 0.05, "HISS against HSE06": {"on_each_member's_sign": {"agree": 2, "disagree": 0}, "on_each_pair's_order": {"agree": 1, "disagree": 0}, "mean_difference": 0.18, "mean_absolute_difference_as_percent_of_the_mean_size": 66.7, "mean_absolute_difference_in_changes_between_members_as_percent_of_their_mean_size": 11.1}, "TASK against HSE06": {"on_each_member's_sign": {"agree": 2, "disagree": 0}, "on_each_pair's_order": {"agree": 1, "disagree": 0}, "mean_difference": -0.105, "mean_absolute_difference_as_percent_of_the_mean_size": 38.9, "mean_absolute_difference_in_changes_between_members_as_percent_of_their_mean_size": 20.4}}}]}